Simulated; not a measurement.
{"subject": "A step of wet etching: the Si–O bond of Si(OH)₃–OH, attacked in water by HF₂⁻, with 3 further water molecules", "context": "The molecule can be a dissolved product of etching. The etchant is met in buffered and dilute HF. Clusters and etchants are crossed systematically, so this needn't be a workable etch, and one step's rate isn't a film's etch rate.", "cluster_smiles": "O[Si:1](O)(O)[OH:2]", "etchant_smiles": "[F-:3].F", "numbered_atoms": "1 is the centre, 2 leaves it, and 3 or an atom like it attacks. Protons on N, O, S and halogens are free to move, so the names are of the starting forms.", "total_charge": -1, "method": {"search": "A learned potential (OrbMol-v2), with a correction for the solvent that we fitted to DFT, searched at random for the complexes, intermediates and saddles, with protons passing directly or by way of the other molecules. It kept only paths on which the named etchant breaks the named bond, though a water may bind the centre too, and which leave the cluster's other bonds whole. So an attack by another of the molecules, on another bond or on a capping group may be faster. Most of that search ran on a quicker network that we taught to copy the potential, which then refined the lowest. All structures are closed shells, so no path by way of radicals, or of the solid's own electrons and holes, was searched.", "structures_and_vibrations": "B3LYP-D4 in PySCF, in a C-PCM continuum of water with SMD's radii (but at least 2 Å for metals), then converged the lowest candidates, followed each saddle downhill to both its ends by relaxations in short steps, and gave the vibrations, by differences of its forces. Its basis is def2-SVP on H to F, and def2-TZVP on heavier atoms without the main groups' f functions, with diffuse functions on N, chalcogens and halogens. Every structure, vibration and energy here is from DFT or beyond. ", "energies": "Final energies are single points by PySCF, in the def2-TZVPD basis with density fitting, in SMD's continuum of water at 25 °C, with SMD18's radii for Br and I and at least 2 Å for each metal. Elements past Kr have def2's scalar-relativistic core potentials, and there is no other relativity, no spin–orbit coupling and no counterpoise correction. The second continuum is C-PCM, with 1.2 times the van der Waals radii (1.32 Å for H, and at least 2.4 Å for metals) and no surface tensions. The values in a vacuum are on the same structures. There most ions with two or more negative charges don't bind their last electrons, which only the basis holds in. CCSD(T) is a composite estimate of its basis limit in a vacuum, with ωB97M-V's solvation energy added: Hartree–Fock in quadruple zeta, MP2's correlation extrapolated from triple and quadruple zeta (both by PySCF), and Psi4's DLPNO-CCSD(T) less its local MP2 in triple zeta, with its normal cut-offs, but for a tight one on pairs and looser ones on triples. The bases are jun-cc-pV(n+d)Z for H, B to F and Al to Cl, cc-pwCVnZ for the d block, and aug-cc-pwCVnZ less its highest diffuse shell for the heavier p block, with core potentials from Cu on. The d block's outer cores and the heavier p block's d shells are correlated, and other cores are frozen. On 14 small reactions of ours, the local approximation was 0.014 eV (0.6% of their mean size) from canonical CCSD(T) on average, and at most 0.04 eV (3%), and bound every complex a little too weakly.", "charges_and_bond_orders": "Charges, Wiberg's bond orders (both in intrinsic atomic orbitals) and frontier levels are ωB97M-V's in SMD. Atoms are numbered by their lines in that point's own structure, and angles are in degrees.", "free_energies": "A free energy adds to each method's energy the zero-point and thermal terms of a rigid rotor and harmonic oscillator, with Grimme's free-rotor entropy for soft modes, at 1 mol/L. Each state is the lowest arrangement that was found for it, with no symmetry number or entropy of conformers, so values are for one bond. Changes of conformer and of hydrogen bonds, the moves of protons away from an intermediate's centre or within the reactants' and products' complexes, and a metal's uptake of water are all taken to be fast.", "barriers_and_rates": "The barrier is the largest rise in free energy along the path, from the separate reactants, their complex, or any intermediate that is reached before that rise's top. B3LYP-D4, with estimated thermal terms, judges which minima off the path are so reached. But where such a minimum seemed deep enough to raise the barrier, and its way in lay within about 30 kJ/mol of that top, ωB97M-V at 25 °C settles it for all methods. Every method's barrier is along the path that is lowest by ωB97M-V, which needn't be its own lowest. Rates are Eyring's, with no tunnelling or recrossing. The continuum is that of pure water at 25 °C at every temperature, which is a rough stand-in for a hot or concentrated bath, and its own entropy is counted in the energy. Bringing molecules together costs a gas's entropy here, so a barrier from the separate reactants probably grows too fast with temperature, by roughly 15 kJ/mol in 100 K, and these rates give no reliable activation energy."}, "known_errors": "These calculations missed their check against measurements, in every method. On 31 measured rates of molecules in water, ωB97M-V's barriers are 13 kJ/mol (17%) off on average, which is over a hundredfold in rate. It orders 49 of 53 clearly different pairs of molecules' rates rightly, but its differences are about as far off as the measured ones are large. Against 19 etch rates of Si, Ge and their compounds, each taken as one site's barrier, it's 27 kJ/mol (30%) off, and orders only 16 of 21 clear pairs rightly, so it doesn't predict selectivities. Its 22 activation energies are 30 kJ/mol (51%) too low on average. No molecule tested an oxidation, fluoride's attack on Si, or any bond of Si or Ge but Si–O, and nothing tested HfO₂, ZrO₂, a low-k film or any III–V compound but AlN. For Si–O bonds, ωB97M-V's barriers are 13 kJ/mol (19%) too high on average for four methylsiloxanes with H₃O⁺ and OH⁻, but 30 (30%) too low against six etch rates of silica. In our own tests, three new searches in place of the one, with an earlier and less thorough way of following them up, moved 102 barriers by 4 kJ/mol (6%) on average, 13 of them by over 10, and by at most 26. Converging and vibrating the structures again in a triple-zeta basis on every atom moved 21 smaller cases' barriers by 1.2 kJ/mol (1.4%) on average, and by at most 4. The forces leave out the grid's response. Adding it, on a finer grid, moved 34 structures' free energies by 0.3 kJ/mol on average (0.4% of a typical barrier), and by at most 3.", "separate_reactants": {"about": "The zero of every level is the cluster alone at 1 mol/L, and the etchant together with its waters at 1 mol/L, each in the continuum. The etchant's waters are arranged as in a further search, for forms with fewer hydrogen bonds, whose softer vibrations lower the free energy. ", "cluster": {"centre": "Si2", "centre's_charge": 1.97, "centre's_neighbours": [{"atoms": "Si2–O5", "group": "OH, which leaves", "length_ang": 1.635, "bond_order": 0.75, "charge": -0.92, "hydrogen_bonds_accepted": 0}, {"atoms": "Si2–O1", "group": "OH", "length_ang": 1.635, "bond_order": 0.75, "charge": -0.92, "hydrogen_bonds_accepted": 0, "angle_from_the_leaving_atom": 114}, {"atoms": "Si2–O3", "group": "OH", "length_ang": 1.635, "bond_order": 0.75, "charge": -0.92, "hydrogen_bonds_accepted": 0, "angle_from_the_leaving_atom": 101}, {"atoms": "Si2–O4", "group": "OH", "length_ang": 1.635, "bond_order": 0.75, "charge": -0.92, "hydrogen_bonds_accepted": 0, "angle_from_the_leaving_atom": 114}], "highest_filled_eV": -11.397, "lowest_empty_eV": 0.559}, "etchant_with_its_waters": {"molecules": "HF₂⁻ + 3 H₂O", "highest_filled_eV": -11.33, "imaginary_modes_counted_as_real_per_cm": ["52i"]}}, "mechanism": "associative: the centre takes a new group, and the bond breaks afterwards", "lowest_path_found": [{"point": "the reactants' complex", "molecules": "SiH₄O₄ + HF₂⁻ + 3 H₂O", "free_energy_at_25_C_kJ_per_mol": {"ωB97M-V": 14.1, "PBE0-D3(BJ)": 9.2, "r²SCAN-D4": 0.6, "LC-ωPBE-D3(BJ)": 21.0, "CCSD(T)": 20.7, "ωB97M-V in C-PCM": 9.2}, "energy_without_thermal_terms_by_ωB97M-V_kJ_per_mol": -65.7, "centre": "Si2", "centre's_charge": 1.94, "centre's_neighbours": [{"atoms": "Si2–O5", "group": "OH, which leaves", "length_ang": 1.641, "bond_order": 0.74, "charge": -0.93, "hydrogen_bonds_accepted": 1}, {"atoms": "Si2–O1", "group": "OH", "length_ang": 1.637, "bond_order": 0.75, "charge": -0.95, "hydrogen_bonds_accepted": 0, "angle_from_the_leaving_atom": 110}, {"atoms": "Si2–O3", "group": "OH", "length_ang": 1.631, "bond_order": 0.76, "charge": -0.94, "hydrogen_bonds_accepted": 0, "angle_from_the_leaving_atom": 109}, {"atoms": "Si2–O4", "group": "OH", "length_ang": 1.638, "bond_order": 0.74, "charge": -0.92, "hydrogen_bonds_accepted": 0, "angle_from_the_leaving_atom": 112}]}, {"point": "saddle 1", "what": "Between the two ends of its descents, Si2–F7 forms and H19 moves from O9 to F6.", "unstable_mode_per_cm": "186i", "that_mode_mostly_changes": ["Si2–F7"], "free_energy_at_25_C_kJ_per_mol": {"ωB97M-V": 58.9, "PBE0-D3(BJ)": 58.7, "r²SCAN-D4": 46.6, "LC-ωPBE-D3(BJ)": 65.2, "CCSD(T)": 69.6, "ωB97M-V in C-PCM": 56.3}, "energy_without_thermal_terms_by_ωB97M-V_kJ_per_mol": -19.0, "centre": "Si2", "centre's_charge": 1.91, "centre's_neighbours": [{"atoms": "Si2–O5", "group": "OH, which leaves", "length_ang": 1.656, "bond_order": 0.71, "charge": -0.91, "hydrogen_bonds_accepted": 1}, {"atoms": "Si2–O1", "group": "OH", "length_ang": 1.659, "bond_order": 0.72, "charge": -0.93, "hydrogen_bonds_accepted": 0, "angle_from_the_leaving_atom": 116}, {"atoms": "Si2–O3", "group": "OH", "length_ang": 1.657, "bond_order": 0.72, "charge": -0.92, "hydrogen_bonds_accepted": 0, "angle_from_the_leaving_atom": 118}, {"atoms": "Si2–O4", "group": "OH", "length_ang": 1.682, "bond_order": 0.66, "charge": -0.95, "hydrogen_bonds_accepted": 0, "angle_from_the_leaving_atom": 100}, {"atoms": "Si2–F7", "group": "F", "length_ang": 2.177, "bond_order": 0.23, "charge": -0.69, "hydrogen_bonds_accepted": 1, "angle_from_the_leaving_atom": 85}], "other_changing_bonds": [{"atoms": "F6–H19", "length_ang": 1.132, "bond_order": 0.42}, {"atoms": "O9–H19", "length_ang": 1.219, "bond_order": 0.41}]}, {"point": "intermediate 1", "what": "an adduct", "molecules": "SiH₄O₄F⁻ + HF + 3 H₂O", "free_energy_at_25_C_kJ_per_mol": {"ωB97M-V": 36.6, "PBE0-D3(BJ)": 36.5, "r²SCAN-D4": 29.1, "LC-ωPBE-D3(BJ)": 42.7, "CCSD(T)": 38.6, "ωB97M-V in C-PCM": 27.0}, "energy_without_thermal_terms_by_ωB97M-V_kJ_per_mol": -46.7, "centre": "Si2", "centre's_charge": 1.91, "centre's_neighbours": [{"atoms": "Si2–O5", "group": "OH, which leaves", "length_ang": 1.751, "bond_order": 0.54, "charge": -0.85, "hydrogen_bonds_accepted": 1}, {"atoms": "Si2–O1", "group": "OH", "length_ang": 1.691, "bond_order": 0.66, "charge": -0.89, "hydrogen_bonds_accepted": 1, "angle_from_the_leaving_atom": 91}, {"atoms": "Si2–O3", "group": "OH", "length_ang": 1.676, "bond_order": 0.7, "charge": -0.93, "hydrogen_bonds_accepted": 0, "angle_from_the_leaving_atom": 89}, {"atoms": "Si2–O4", "group": "OH", "length_ang": 1.691, "bond_order": 0.66, "charge": -0.89, "hydrogen_bonds_accepted": 1, "angle_from_the_leaving_atom": 92}, {"atoms": "Si2–F6", "group": "F", "length_ang": 1.757, "bond_order": 0.47, "charge": -0.67, "hydrogen_bonds_accepted": 0, "angle_from_the_leaving_atom": 179}]}, {"point": "saddle 2", "what": "Between the two ends of its descents, H14 moves from O9 to O5 and H19 moves from F7 to O9.", "unstable_mode_per_cm": "604i", "that_mode_mostly_changes": ["O5–H14", "O9–H14", "F7–H19"], "free_energy_at_25_C_kJ_per_mol": {"ωB97M-V": 47.5, "PBE0-D3(BJ)": 42.5, "r²SCAN-D4": 30.3, "LC-ωPBE-D3(BJ)": 49.6, "CCSD(T)": 55.8, "ωB97M-V in C-PCM": 41.8}, "energy_without_thermal_terms_by_ωB97M-V_kJ_per_mol": -31.4, "centre": "Si2", "centre's_charge": 1.91, "centre's_neighbours": [{"atoms": "Si2–O5", "group": "OH, which leaves", "length_ang": 1.773, "bond_order": 0.5, "charge": -0.83, "hydrogen_bonds_accepted": 1}, {"atoms": "Si2–O1", "group": "OH", "length_ang": 1.677, "bond_order": 0.7, "charge": -0.93, "hydrogen_bonds_accepted": 0, "angle_from_the_leaving_atom": 88}, {"atoms": "Si2–O3", "group": "OH", "length_ang": 1.679, "bond_order": 0.7, "charge": -0.93, "hydrogen_bonds_accepted": 0, "angle_from_the_leaving_atom": 90}, {"atoms": "Si2–O4", "group": "OH", "length_ang": 1.689, "bond_order": 0.66, "charge": -0.89, "hydrogen_bonds_accepted": 1, "angle_from_the_leaving_atom": 91}, {"atoms": "Si2–F6", "group": "F", "length_ang": 1.749, "bond_order": 0.48, "charge": -0.67, "hydrogen_bonds_accepted": 0, "angle_from_the_leaving_atom": 179}], "other_changing_bonds": [{"atoms": "O5–H14", "length_ang": 1.27, "bond_order": 0.36}, {"atoms": "F7–H19", "length_ang": 1.259, "bond_order": 0.31}, {"atoms": "O9–H14", "length_ang": 1.153, "bond_order": 0.48}, {"atoms": "O9–H19", "length_ang": 1.112, "bond_order": 0.53}]}, {"point": "intermediate 2", "what": "an adduct", "molecules": "SiH₅O₄F + F⁻ + 3 H₂O", "free_energy_at_25_C_kJ_per_mol": {"ωB97M-V": 35.4, "PBE0-D3(BJ)": 35.1, "r²SCAN-D4": 25.3, "LC-ωPBE-D3(BJ)": 40.9, "CCSD(T)": 40.4, "ωB97M-V in C-PCM": 28.2}, "energy_without_thermal_terms_by_ωB97M-V_kJ_per_mol": -52.1, "centre": "Si2", "centre's_charge": 1.92, "centre's_neighbours": [{"atoms": "Si2–O5", "group": "OH₂, which leaves", "length_ang": 1.816, "bond_order": 0.45, "charge": -0.76, "hydrogen_bonds_accepted": 0}, {"atoms": "Si2–O1", "group": "OH", "length_ang": 1.671, "bond_order": 0.7, "charge": -0.93, "hydrogen_bonds_accepted": 0, "angle_from_the_leaving_atom": 88}, {"atoms": "Si2–O3", "group": "OH", "length_ang": 1.67, "bond_order": 0.71, "charge": -0.93, "hydrogen_bonds_accepted": 0, "angle_from_the_leaving_atom": 87}, {"atoms": "Si2–O4", "group": "OH", "length_ang": 1.683, "bond_order": 0.67, "charge": -0.89, "hydrogen_bonds_accepted": 1, "angle_from_the_leaving_atom": 90}, {"atoms": "Si2–F6", "group": "F", "length_ang": 1.729, "bond_order": 0.49, "charge": -0.66, "hydrogen_bonds_accepted": 0, "angle_from_the_leaving_atom": 179}]}, {"point": "saddle 3", "what": "Between the two ends of its descents, Si2–O5 breaks.", "unstable_mode_per_cm": "139i", "that_mode_mostly_changes": ["Si2–O5"], "free_energy_at_25_C_kJ_per_mol": {"ωB97M-V": 37.3, "PBE0-D3(BJ)": 40.1, "r²SCAN-D4": 29.6, "LC-ωPBE-D3(BJ)": 47.4, "CCSD(T)": 41.5, "ωB97M-V in C-PCM": 31.9}, "energy_without_thermal_terms_by_ωB97M-V_kJ_per_mol": -42.3, "centre": "Si2", "centre's_charge": 1.94, "centre's_neighbours": [{"atoms": "Si2–O5", "group": "OH₂, which leaves", "length_ang": 2.258, "bond_order": 0.22, "charge": -0.76, "hydrogen_bonds_accepted": 0}, {"atoms": "Si2–O1", "group": "OH", "length_ang": 1.632, "bond_order": 0.77, "charge": -0.94, "hydrogen_bonds_accepted": 0, "angle_from_the_leaving_atom": 85}, {"atoms": "Si2–O3", "group": "OH", "length_ang": 1.659, "bond_order": 0.71, "charge": -0.93, "hydrogen_bonds_accepted": 0, "angle_from_the_leaving_atom": 78}, {"atoms": "Si2–O4", "group": "OH", "length_ang": 1.633, "bond_order": 0.77, "charge": -0.94, "hydrogen_bonds_accepted": 0, "angle_from_the_leaving_atom": 88}, {"atoms": "Si2–F6", "group": "F", "length_ang": 1.662, "bond_order": 0.54, "charge": -0.64, "hydrogen_bonds_accepted": 0, "angle_from_the_leaving_atom": 175}]}, {"point": "the products' complex", "molecules": "SiH₃O₃F + F⁻ + 4 H₂O", "free_energy_at_25_C_kJ_per_mol": {"ωB97M-V": 8.4, "PBE0-D3(BJ)": 1.6, "r²SCAN-D4": -5.5, "LC-ωPBE-D3(BJ)": 15.2, "CCSD(T)": 10.2, "ωB97M-V in C-PCM": 0.0}, "energy_without_thermal_terms_by_ωB97M-V_kJ_per_mol": -74.7, "centre": "Si2", "centre's_charge": 1.99, "centre's_neighbours": [{"atoms": "Si2–O5", "group": "OH₂, which leaves", "length_ang": 3.585, "bond_order": 0, "charge": -0.8, "hydrogen_bonds_accepted": 1}, {"atoms": "Si2–O1", "group": "OH", "length_ang": 1.622, "bond_order": 0.78, "charge": -0.95, "hydrogen_bonds_accepted": 0}, {"atoms": "Si2–O3", "group": "OH", "length_ang": 1.616, "bond_order": 0.8, "charge": -0.96, "hydrogen_bonds_accepted": 0}, {"atoms": "Si2–O4", "group": "OH", "length_ang": 1.632, "bond_order": 0.75, "charge": -0.92, "hydrogen_bonds_accepted": 1}, {"atoms": "Si2–F6", "group": "F", "length_ang": 1.615, "bond_order": 0.61, "charge": -0.6, "hydrogen_bonds_accepted": 0}]}], "barrier": {"at_25_C_kJ_per_mol": {"ωB97M-V": 58.9, "PBE0-D3(BJ)": 58.7, "r²SCAN-D4": 46.6, "LC-ωPBE-D3(BJ)": 65.2, "CCSD(T)": 69.6, "ωB97M-V in C-PCM": 56.3}, "range_over_the_methods_kJ_per_mol": 23.0, "that_range_as_percent_of_ωB97M-V's_barrier": 39, "by_ωB97M-V_it_runs": "from the separate reactants to saddle 1", "its_parts_by_ωB97M-V_kJ_per_mol": {"energy_in_a_vacuum": -74.1, "the_continuum": 55.0, "zero_point_energy": 13.4, "thermal_enthalpy": -8.9, "minus_T_times_entropy": 73.4}, "the_same_rise_by_the_structures'_B3LYP-D4_kJ_per_mol": 60.8}, "rates": [{"celsius": 25, "barrier_by_ωB97M-V_kJ_per_mol": 58.9, "log10_of_the_rate_per_second_with_1_mol_per_L_of_etchant": {"ωB97M-V": 2.5, "PBE0-D3(BJ)": 2.5, "r²SCAN-D4": 4.6, "LC-ωPBE-D3(BJ)": 1.4, "CCSD(T)": 0.6, "ωB97M-V in C-PCM": 2.9}, "log10_of_the_dilute_rate_constant_from_the_separate_reactants_by_ωB97M-V_L_per_mol_s": 2.5}, {"celsius": 80, "barrier_by_ωB97M-V_kJ_per_mol": 71.7, "log10_of_the_rate_per_second_with_1_mol_per_L_of_etchant": {"ωB97M-V": 2.3, "PBE0-D3(BJ)": 2.3, "r²SCAN-D4": 4.1, "LC-ωPBE-D3(BJ)": 1.3, "CCSD(T)": 0.7, "ωB97M-V in C-PCM": 2.6}}], "net_reaction": {"about": "That bond's reaction with the neutral reagent, between separate molecules in the continuum with no explicit water, each at 1 mol/L but for water, which is pure. Against eight measured equilibria, ωB97M-V's net reactions are 28 kJ/mol (109%) too favourable for the four in which HF replaces a borate's OH, and 6 (47%) off on average for the rest. Against the NBS tables (Wagman et al., J. Phys. Chem. Ref. Data 11, Suppl. 2, 1982), ωB97M-V in SMD hydrates a lone HF 14 kJ/mol (43%) too weakly, and a water 4 kJ/mol (16%) too strongly, which by itself makes the side with HF too high.", "smiles": "F + O[Si](O)(O)O >> O + O[Si](O)(O)F", "free_energy_at_25_C_kJ_per_mol": {"ωB97M-V": -34.2, "PBE0-D3(BJ)": -32.8, "r²SCAN-D4": -36.2, "LC-ωPBE-D3(BJ)": -33.0, "CCSD(T)": -35.1, "ωB97M-V in C-PCM": -31.8}, "energy_without_thermal_terms_by_ωB97M-V_kJ_per_mol": -40.0}, "other_saddles_or_held_points": {"about": "These are the structures' own B3LYP-D4 energies, with no thermal terms, above the reactants' complex. None is on the paths above.", "list": [{"between": ["the reactants' complex", "intermediate 2"], "is_a_saddle": true, "energy_kJ_per_mol": 63.4, "changing_bonds_ang": ["Si–F 2.29", "O–H 1.37", "F–H 1.03"]}, {"between": ["the reactants' complex", "an adduct"], "is_a_saddle": true, "energy_kJ_per_mol": 70.7, "changing_bonds_ang": ["Si–F 2.36", "O–H 1.42", "F–H 1.01"]}]}, "starts_in_the_search": 9445, "series": ["Si–OH, with OH or OSiH₃ on the centre, in which what changes is the number of OSiH₃ groups on the centre", "Si–OH, with OH or F on the centre, in which what changes is the number of F groups on the centre", "Si(OH)₃ bound to a precursor's leftover group, in which what changes is the group that leaves", "Si–OH, with OH or CH₃ on the centre, in which what changes is the number of CH₃ groups on the centre", "Si(OH)₃–OH with each etchant"], "structures_ang": {"the separate cluster": ["O -0.570 -1.533 0.011", "Si 0.000 -0.001 0.001", "O -1.111 1.107 -0.460", "O 1.263 -0.134 -1.029", "O 0.416 0.558 1.480", "H -1.345 -1.737 0.555", "H -1.536 1.007 -1.324", "H 1.793 0.654 -1.218", "H 1.091 0.079 1.984"], "the reactants' complex": ["O -0.645 0.654 -1.860", "Si 0.701 1.298 -1.186", "O 2.048 0.425 -1.476", "O 1.010 2.733 -1.913", "O 0.496 1.455 0.435", "F -1.681 -1.542 1.240", "F -1.175 -1.809 -0.974", "O -1.988 1.148 1.380", "O 1.581 -2.098 -0.567", "O 0.970 -0.965 1.921", "H -0.907 -0.252 -1.567", "H 1.993 -0.527 -1.197", "H 0.396 3.468 -1.769", "H -0.435 1.437 0.792", "H -1.972 0.164 1.407", "H -2.098 1.426 2.302", "H -1.448 -1.691 0.141", "H 0.646 -2.183 -0.843", "H 1.502 -1.828 0.378", "H 0.972 -0.075 1.512", "H 0.032 -1.237 1.843"], "saddle 1": ["O 2.553 0.060 1.515", "Si 1.752 -0.694 0.273", "O 2.201 -0.424 -1.299", "O 2.473 -2.212 0.353", "O 0.176 -1.104 0.573", "F -2.779 2.054 0.149", "F 0.966 1.322 0.027", "O -1.392 -1.188 -1.702", "O -1.097 1.484 -1.389", "O -1.525 0.508 1.964", "H 2.275 0.985 1.605", "H 1.937 0.458 -1.599", "H 2.297 -2.704 1.166", "H -0.407 -0.443 1.026", "H -1.255 0.533 -1.638", "H -0.906 -1.583 -2.442", "H -0.811 -1.316 -0.914", "H -0.244 1.454 -0.830", "H -1.986 1.793 -0.616", "H -2.165 -0.063 2.414", "H -2.063 1.079 1.366"], "intermediate 1": ["O 0.901 -0.183 -1.735", "Si 1.090 0.933 -0.479", "O 1.239 2.575 -0.780", "O 1.169 0.344 1.105", "O -0.644 1.154 -0.368", "F 2.832 0.752 -0.611", "F -1.612 2.893 0.953", "O -0.648 -1.177 2.449", "O -2.231 -1.054 0.169", "O -0.764 -2.361 -1.781", "H 1.749 -0.518 -2.063", "H 2.159 2.855 -0.888", "H 2.065 0.098 1.376", "H -1.196 0.349 -0.218", "H -0.139 -1.594 -1.781", "H -1.014 -0.649 3.175", "H 0.013 -0.586 2.008", "H -1.787 -1.652 -0.474", "H -1.177 2.140 0.381", "H -0.239 -3.111 -1.463", "H -1.767 -1.206 1.025"], "saddle 2": ["O 0.003 -2.371 1.394", "Si -0.670 -1.615 0.057", "O -2.326 -1.391 -0.103", "O 0.348 -1.027 -1.156", "O -0.556 -0.083 0.941", "F -0.777 -3.149 -0.778", "F 2.537 2.172 0.229", "O 0.873 1.613 -1.753", "O 1.587 0.661 1.789", "O -1.422 2.161 -0.395", "H 0.132 -3.321 1.265", "H -2.759 -2.097 -0.604", "H 0.507 -1.663 -1.869", "H 0.564 0.306 1.395", "H 1.535 1.867 -1.061", "H -0.628 2.070 -0.984", "H 0.724 0.651 -1.596", "H 1.446 1.115 2.635", "H 2.040 1.387 1.078", "H -2.186 2.024 -0.975", "H -0.971 0.692 0.490"], "intermediate 2": ["O 0.784 -0.274 -2.611", "Si 1.203 0.676 -1.301", "O 1.130 2.344 -1.356", "O 1.556 -0.077 0.161", "O -0.557 0.704 -0.857", "F 2.871 0.673 -1.753", "F -1.264 1.883 1.095", "O -0.106 -1.765 1.594", "O -1.749 -1.672 -0.564", "O -1.454 0.181 3.039", "H 1.543 -0.550 -3.144", "H 1.982 2.759 -1.554", "H 2.498 -0.266 0.283", "H -1.016 -0.183 -0.837", "H -2.394 -0.023 3.154", "H -0.597 -1.138 2.178", "H 0.537 -1.188 1.120", "H -1.488 -2.332 -1.224", "H -0.864 1.249 0.027", "H -1.422 0.864 2.309", "H -1.194 -1.867 0.238"], "saddle 3": ["O 0.088 -1.876 -0.772", "Si 1.575 -1.299 -0.430", "O 2.480 -0.637 -1.653", "O 1.930 -0.865 1.104", "O 0.610 0.728 -0.679", "F 2.339 -2.773 -0.370", "F -1.047 1.635 1.043", "O -2.093 -0.655 -1.804", "O 0.911 1.132 2.630", "O -3.274 0.597 0.311", "H -0.641 -1.308 -1.127", "H 3.194 -1.214 -1.965", "H 1.551 -0.070 1.555", "H -0.057 1.067 -0.005", "H -2.431 1.003 0.669", "H -1.885 0.050 -2.435", "H -2.572 -0.201 -1.064", "H 0.116 1.398 2.086", "H 1.288 1.416 -0.745", "H -3.552 -0.049 0.978", "H 1.469 1.922 2.673"], "the products' complex": ["O 0.515 -0.601 2.290", "Si 1.352 -0.994 0.958", "O 0.732 -2.196 0.073", "O 1.662 0.338 0.067", "O -1.594 0.905 1.709", "F 2.745 -1.564 1.543", "F -0.758 -1.532 -1.835", "O -2.631 -0.272 -0.546", "O 1.068 0.172 -2.501", "O 0.252 2.682 0.603", "H -0.319 -0.064 2.141", "H 0.110 -1.971 -0.699", "H 1.541 0.286 -0.930", "H -1.995 0.479 0.910", "H 0.845 1.915 0.439", "H -1.931 -0.773 -1.052", "H -3.316 -0.926 -0.345", "H 0.335 -0.496 -2.368", "H 1.726 -0.273 -3.056", "H -1.062 1.653 1.350", "H 0.722 3.231 1.248"]}, "run_times": ["search by a learned potential (OrbMol-v2) plus a model of solvation, 2 runs (12 to 21 atoms): 333 to 1,168 s each on 16 vCPUs (AMD EPYC).", "convergence of saddles, with the descents to their ends, by B3LYP-D4 in C-PCM water, in PySCF, 6 runs (21 atoms): 173 to 390 s each on 8 vCPUs (AMD EPYC).", "relaxation of the lowest candidates by B3LYP-D4 in C-PCM water, in PySCF, 4 runs (21 atoms): 185 to 338 s each on 8 vCPUs (AMD EPYC, Intel Xeon).", "vibrations by B3LYP-D4 in C-PCM water, in PySCF, 7 runs (21 atoms): 313 to 664 s each on 16 vCPUs (AMD EPYC).", "search by a learned potential (OrbMol-v2) plus a model of solvation, 4 runs (2 to 9 atoms): 10 to 208 s each on 4 vCPUs (AMD EPYC).", "relaxation of the lowest candidates by B3LYP-D4 in C-PCM water, in PySCF, 5 runs (2 to 12 atoms): 12 to 105 s each on 4 vCPUs (AMD EPYC).", "vibrations by B3LYP-D4 in C-PCM water, in PySCF, 5 runs (2 to 12 atoms): 7 to 189 s each on 4 vCPUs (AMD EPYC).", "def2-TZVPD single points in PySCF, in four functionals in SMD water, and in ωB97M-V also in C-PCM and a vacuum, 12 runs (2 to 21 atoms): 11 to 619 s each on 4 vCPUs (AMD EPYC, Intel Xeon)."]}